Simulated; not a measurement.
{"formula": "Pb5Te4Se", "space_group": "I4/mmm", "property": "spin–orbit splittings at the band edges", "method": {"name": "r²SCAN with spin–orbit coupling", "program": "dft", "known_error": "In our tests on 11 semiconductors with no atom heavier than tellurium, r²SCAN's split-off energies were typically 5% under the measured ones (in Carrier and Wei, arXiv:cond-mat/0403409), while its gaps are usually too narrow, and its spin splittings have had only one test against measurement (Sakano et al., arXiv:1205.3005)."}, "notes": ["The bands, and so the gap, were made self-consistent with spin–orbit coupling, with no atom moved.", "The remaining notes are on the crystal's structure and ground state.", "Without spin–orbit coupling, the gap in r²SCAN+rVV10 of a compound of Pb, Bi or Po can be far wider than the real one, as it is in PbTe and Bi₂Te₃.", "With spin–orbit coupling a gap in r²SCAN+rVV10 is usually too narrow, so it needn't be nearer the real one than the gap without."], "structure": {"cell": {"a": 4.547, "c": 32.092}, "sites": [["Pb", "2a", 0, 0, 0], ["Pb", "4e", 0, 0, 0.2013], ["Pb", "4e", 0, 0, 0.4045], ["Te", "4e", 0, 0, 0.0998], ["Te", "4e", 0, 0, 0.3019], ["Se", "2b", 0, 0, 0.5]], "relaxed_in": "r²SCAN+rVV10", "starting_structure": "a calculated one from the Materials Project"}, "values": {"r²SCAN_gap_without_the_coupling_eV": 0.74, "r²SCAN_gap_with_the_coupling_eV": 0.0}, "ground_state": {"method": "r²SCAN+rVV10", "program": "dft", "energy_above_hull_meV_per_atom": 15, "magnetic_order": "none"}, "notes_on_the_results": {"notes": ["With the coupling any gap is under 0.05 eV in this functional, so there are no band edges to tell of.", "HSE06 with the coupling keeps a gap, of 0.11 eV."]}, "run_times": {"this_property": ["r²SCAN single point, 2 runs (10 atoms): 10 s (25 k-points) and 23 s (128 k-points) on 4 vCPUs (AMD EPYC).", "r²SCAN single point with band energies, 3 runs (10 atoms, 81 k-points): from 19 s (bands at 20 k-points) to 34 s (bands at 54 k-points) on 4 vCPUs (Intel Xeon), summing to 74 s.", "r²SCAN+SOC single point with band energies (10 atoms, 49 k-points, with a search for the band edges over many further k-points): 54 s on 16 vCPUs (Intel Xeon).", "Together these used 22 vCPU-minutes."]}}